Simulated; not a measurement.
{"formula": "Co2O3F", "space_group": "Cmce", "property": "magnetocrystalline anisotropy and orbital moments", "method": {"name": "r²SCAN with spin–orbit coupling, by second variation with a local stand-in for r²SCAN's exchange–correlation kernel in the spins' response", "program": "dft", "known_error": "On insulators with first-row d³ or high-spin d⁵ ions in our tests, it missed the measured anisotropy by up to 0.35 meV per magnetic atom."}, "notes": ["These values belong to the calculated collinear order, which may well not be the real one, and another order would have others.", "The finest k-mesh has 1,728 points, with 133 empty bands and a smearing of 0.1 eV.", "The remaining notes are on the crystal's structure and ground state.", "In our tests on oxides, the gap in r²SCAN with a U missed measured ones by 0.5 eV on average, and was about as often too wide as too narrow.", "r²SCAN+U can choose the wrong magnetic order, or give one to a crystal that really has none."], "caution": "Some of these results are doubtful; see the notes after them.", "values": {"anisotropy_constant_MJ_per_m3": null}, "structure": {"cell": {"a": 6.055, "b": 11.972, "c": 6.461}, "sites": [["Co", "8e", 0.25, 0.1245, 0.25], ["Co", "8f", 0, 0.1256, 0.715], ["O", "8e", 0.25, 0.2707, 0.25], ["O", "8e", 0.25, 0.4784, 0.25], ["O", "8f", 0, 0.1238, 0.4299], ["F", "8f", 0, 0.1255, 0.0304]], "relaxed_in": "r²SCAN+U (U = 2.3 eV on Co)", "starting_structure": "a calculated one from the Materials Project"}, "ground_state": {"method": "r²SCAN+U", "program": "dft", "energy_above_hull_meV_per_atom": 179, "magnetic_order": "antiferromagnetic", "kind_of_order_is_decided_in_this_method": false}, "notes_on_the_results": {"notes": ["None of the figures below is given as a value, since r²SCAN loses the gap that the crystal has in its ground state.", "Spin–orbit coupling is added to the collinear state by second variation. In r²SCAN the spin moments within atomic spheres are Co1 ±1.97, Co2 ±2.58, O2 ±0.03, O3 ±0.25, F ±0.14 μB. This calculation leaves out the U, so its moments and gap differ from the ground state's.", "The easiest direction comes out as c. Spins along a cost 0.64 meV per magnetic atom more, and along b, the hardest, 0.78. The barrier between the first two is K = 3.52 MJ/m³, to within about 0.02 from the k-points and their smearing.", "Orbital moments within atomic spheres, in second variation, with the spins along c and then along a, and positive where parallel to the atom's spin: Co1 0.027 and 0.037; Co2 0.065 and 0.060; O1 0.003 and 0.002; O2 0.003 and 0.003; O3 0.002 and 0.007 μB.", "In the calculated order, spins are parallel out to 3.06 Å, and opposed in 2/3 of the Co1–Co2 pairs at 3.36 Å and in none at 3.77 Å. An element's sites are numbered as they come in the structure. The real crystal's pattern can be another.", "The remaining notes are on the crystal's structure and ground state.", "Another structure of this formula, one from the Materials Project in space group C2/m, lies 9 meV per atom below the crystal."]}, "run_times": {"this_property": ["r²SCAN single point with force-theorem magnetic anisotropy, 3 runs (24 atoms, spin-polarised): from 63 s (90 k-points) to 9.6 min (216 k-points, 1,728-point k-mesh for the non-self-consistent bands) on 16 vCPUs, summing to 15 min.", "pymatgen, Ewald sums of magnetic dipoles: 2 s on 4 vCPUs (Intel Xeon).", "Together these used 3.9 vCPU-hours."]}}